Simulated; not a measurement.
{"formula": "URu2Si2", "space_group": "I4/mmm", "property": "the optical frequencies, with the atoms that move in each", "method": {"name": "lattice dynamics at Γ, starting from the crystal as relaxed in vdW-DF2", "program": "VASP 6.6.1", "run_in": "vdW-DF2", "as_run": ["VASP calculated the vibrations at Γ from displacements in vdW-DF2, for the relaxed crystal, in its magnetic order."], "in_general": "The harmonic frequencies at the zone centre of the primitive cell are calculated in the ground state's own method and magnetic order, for a metal or an insulator. They leave out the longitudinal shift, anharmonicity and the rest of the zone, so they can't show that a crystal is stable. Against 15 or more crystals' measurements, r²SCAN's and HSE06's highest frequency was typically 2 or 3% off, more if soft. Our DFT code gives the force constants, or VASP the forces on displaced atoms, from which our own scripts take them. The scripts impose the crystal's symmetry and the acoustic sum rule, and find the modes."}, "notes": ["VASP calculated the vibrations at Γ from displacements in vdW-DF2, for the relaxed crystal, in its magnetic order."], "structure": {"cell": {"a": 4.277, "c": 9.785}, "sites": [["U", "2a", 0, 0, 0], ["Ru", "4d", 0, 0.5, 0.25], ["Si", "4e", 0, 0, 0.3711]], "relaxed_in": "vdW-DF2", "starting_structure": "a measured one from the Crystallography Open Database"}, "values": {"lowest_optical_vibration_at_Γ_in_cm⁻¹": 95, "highest_vibration_at_Γ_without_the_longitudinal_shift_in_cm⁻¹": 364}, "notes_on_the_results": {"notes": ["Optical vibrations at Γ in cm⁻¹, each with the element that has the largest share of its kinetic energy: 95 (52% U), 98 (×2, 51% U), 136 (100% Ru), 190 (×2, 78% Ru), 299 (81% Si), 326 (×2, 83% Si), 343 (×2, 78% Si), 364 (100% Si).", "Each element's frequency in cm⁻¹, if one of its atoms moved in every primitive cell, all in step, with the other atoms held, as a root mean square over sites and directions: U 73, Ru 178 and Si 312. The root mean square of all the frequencies at Γ, with the three acoustic ones as zero, is 229 cm⁻¹."]}, "run_times": {"this_calculation": ["VASP, vdW-DF2 forces in one displaced cell for Γ phonons, 7 runs (5 atoms, 972 k-points, spin-polarised): 5.2 to 13 min each on 16 vCPUs, summing to 62 min."]}}